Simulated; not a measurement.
{"formula": "CuAuZn3", "space_group": "P2_1/m", "property": "optical response and colour of a metal", "method": {"name": "r²SCAN", "program": "dft", "known_error": "In our tests on 21 metals, its reflectance near 633 nm missed the measured one by 4 percentage points in the median, but by 19 to 28 in copper, TiN and AuAl₂, and in an earlier test by 38 in VN."}, "notes": ["The spectrum is that of independent particles, without local fields or spin–orbit coupling. The free electrons' damping isn't calculated, but taken as 0.1 eV. The transitions between bands are smeared by 0.1 eV, and their lifetimes, which would smooth peaks and dips, are left out.", "A reflectance is a flat surface's at normal incidence, and the colour is that of its mirror reflection in daylight. They and ε are means over polarisations. The film is free-standing and has that mean ε, and the sunlight is AM1.5G. The sphere is far smaller than the wavelength, and a value for a range is a mean over photon energy.", "r²SCAN puts the filled d bands of Cu and Au too high, so any transitions from them begin too low, in a true metal by some tenths of an eV.", "The lowest plasmon is taken as the first energy at which ε₁ rises through zero with an ε₂ under 2, or under 5 if that zero is sharp. The strongest peak of energy loss can lie far higher. Over 8 eV ε₁ often grazes zero, so the plasmon can be many eV wide, and another zero could have counted. Its energy hasn't been tested against measurement."], "values": {"unscreened_plasma_energy_of_free_electrons_eV": 7.14, "least_unscreened_plasma_energy_over_polarisations_eV": 6.69, "polarisation_of_plasmon_and_onset": "in the direction in which the crystal conducts best", "lowest_plasmon_eV": 11.62, "interband_onset_eV": null, "reflectance_percent": {"450 nm": 68, "550 nm": 66, "633 nm": 66, "650 nm": 67}, "permittivity_at_633_nm": {"ε1": -12, "ε2": 22}, "interband_ε2": {"0.5 eV": 70, "0.75 eV": 53, "1 eV": 35, "1.25 eV": 29, "1.5 eV": 28, "2 eV": 21, "3 eV": 13, "5 eV": 4.0}, "plasmonic_quality_−ε1/ε2_at_633_nm": 0.52, "colour_CIELAB": {"L*": 85, "a*": 0, "b*": -1, "C*": 1}, "sunlight_absorbed_by_an_opaque_piece_percent": 26, "daylight_through_a_10_nm_film_percent": 18, "width_of_hyperbolic_range_eV": 0.0, "absorption_of_a_small_sphere_in_water_um2_per_um3": {"400 to 700 nm": 12, "700 to 1350 nm": 3.4}, "mean_interband_ε2_from_800_to_2500_nm": 41}, "structure": {"cell": {"a": 4.172, "b": 5.337, "c": 6.789, "beta": 106.65}, "sites": [["Cu", "2e", 0.2042, 0.25, 0.4052], ["Au", "2e", 0.1161, 0.25, 0.0101], ["Zn", "2e", 0.798, 0.25, 0.6135], ["Zn", "4f", 0.3622, 0.5054, 0.7513]], "relaxed_in": "r²SCAN", "starting_structure": "a calculated one from the Alexandria database"}, "ground_state": {"method": "r²SCAN", "program": "dft", "energy_above_hull_meV_per_atom": 58, "magnetic_order": "none"}, "notes_on_the_results": {"notes": ["The free electrons' plasma energy is 7.14 eV (7.5 along b, 7.3 at 3° from a and 6.7 nearly perpendicular to the ab plane). The plasmon is given for light polarised in the direction in which the crystal conducts best. With the transitions between bands, the lowest plasmon lies at 11.62 eV, where that polarisation's ε₁ rises through zero and ε₂, with the free electrons' part, is 1.4.", "For light polarised in the direction in which the crystal conducts best, the ε₂ of the transitions between bands is already over 1 at 0.3 eV, the lowest energy that is looked at, so no onset is given. A clear window, in which it stays under 1 just above the plasmon, is looked for only where the plasmon lies under 5 eV.", "At 633 nm, by axis, ε is −18 + 24i at 41° from c, −9.4 + 22i along b and −6.6 + 20i at 24° from a. Depending on the polarisation, the reflectance runs from 61 to 73%, a contrast of 12 points.", "The absorption of a small sphere of it in water has no strong, clear peak between 0.5 and 5 eV, but rises to 132 μm² per μm³ by 5 eV. The sphere's plasmon needs ε₁ near −3.5 and a small ε₂."]}, "run_times": {"this_property": ["r²SCAN single point with independent-particle optics (10 atoms, 400 k-points, 200-point k-mesh for the optics, 121 bands, k·p interpolation between the k-points): 2.9 min on 4 vCPUs (Intel Xeon)."]}}